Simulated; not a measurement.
{"formula": "ScZrAu2Ga2", "space_group": "P-6m2", "property": "relaxed structure and formation energy", "method": {"name": "r²SCAN", "program": "our DFT code", "known_error": "On alloys and other crystals with few anions or none in our tests, it missed measured formation enthalpies by 0.05 eV per atom and volumes by 1.5% on average. Its competing phases and elements may have used any of our builds. Put on one zero, their energies agreed within 0.13 meV per atom in nine of ten, but about one magnetic run in fifty ended in another state."}, "notes": ["A learned potential took the relaxation's first steps, and DFT finished it. No distortion of lower symmetry was looked for, except any that an order of spins or orbitals brings, so the crystal may be unstable against one.", "The values with spin–orbit coupling rest on a further run, with no atom moved. All the others leave it out. In our tests on six compounds, our DFT code and VASP differed by 0.01 eV per atom on average in the coupling's effect on the formation energy.", "The hull is built from a list of measured and predicted phases of these elements, in the same method. Most of those were relaxed by a learned potential and then loosely by DFT, which in a few left the potential's cell as it was.", "In our tests the cohesive energies of 22 transition metals missed by 0.4 eV per atom on average, and a compound carries its elements' errors in proportion.", "The states at the Fermi level are averaged over about 0.1 eV.", "Our list of phases has no other structure of this formula, so none was compared."], "values": {"formation_energy_eV_per_atom": -0.736, "energy_above_hull_meV_per_atom": 22, "cohesive_energy_eV_per_atom": 4.44, "band_gap_eV": 0.0, "states_at_fermi_level_per_eV_per_atom": 0.63, "unenhanced_sommerfeld_coefficient_mJ_per_K2_per_mol_of_atoms": 1.49, "density_g_per_cm3": 10.09, "volume_Å3_per_atom": 18.37, "magnetic_order": "none", "formation_energy_with_spin_orbit_eV_per_atom": -0.765, "band_gap_with_spin_orbit_eV": 0.0, "states_at_fermi_level_with_spin_orbit_per_eV_per_atom": 0.59, "dimensions_of_bonding": 3, "is_polar": false, "nearest_neighbours_Å": {"Au–Ga": 2.56, "Zr–Ga": 2.89, "Sc–Au": 2.93}, "neighbours": {"Sc": "6 Au at 2.93 Å, 6 Ga at 3.17 Å and 2 Zr at 3.34 Å", "Zr": "6 Ga at 2.89 Å, 6 Au at 3.12 Å and 2 Sc at 3.34 Å", "Au": "3 Ga at 2.56 Å, 3 Sc at 2.93 Å, 1 Au at 2.99 Å and 3 Zr at 3.12 Å", "Ga": "3 Au at 2.56 Å, 1 Ga at 2.84 Å, 3 Zr at 2.89 Å and 3 Sc at 3.17 Å"}, "lowest_mixture_of_other_formulas": [{"formula": "ScAu2", "space_group": "I4/mmm", "share_of_atoms": 0.5, "formation_energy_eV_per_atom": -0.874, "structure_is_from": "the Materials Project"}, {"formula": "ZrGa2", "space_group": "Imma", "share_of_atoms": 0.5, "formation_energy_eV_per_atom": -0.642, "structure_is_from": "our own calculations"}], "energy_above_that_mixture_meV_per_atom": 22}, "structure": {"cell": {"a": 4.368, "c": 6.674}, "sites": [["Sc", "1a", 0, 0, 0], ["Zr", "1b", 0, 0, 0.5], ["Au", "2h", "1/3", "2/3", 0.2239], ["Ga", "2i", "2/3", "1/3", 0.2874]], "relaxed_in": "r²SCAN", "before_relaxation": {"source": "a calculated one from the Open Quantum Materials Database", "space_group": "P-6m2", "cell": {"a": 4.416, "c": 6.657}, "sites": [["Sc", "1a", 0, 0, 0], ["Zr", "1b", 0, 0, 0.5], ["Au", "2h", "1/3", "2/3", 0.2262], ["Ga", "2i", "2/3", "1/3", 0.2853]]}}, "notes_on_the_results": {"notes": ["The formation energy is relative to hcp Sc (ferromagnetic in r²SCAN, unlike the real metal; the moments lower that metal by about 40 meV per Sc atom), ω-Zr (lower in r²SCAN than its usual form), fcc Au and α-Ga.", "The ZrGa₂ in the mixture lies 26 meV per atom below a measured form, which is in space group Cmmm (COD 1522709).", "No lower state came from starting with parallel or opposed spins."]}, "run_times": {"relaxation_and_ground_state": ["The learned potential PET-MAD, first guess at the structure, which DFT may not use (6 atoms): 12 s on 4 vCPUs (AMD EPYC).", "Our DFT code, r²SCAN single point, 8 runs: from 10 s (6 atoms, 384 k-points, light settings) to 24 s (12 atoms, 192 k-points, spin-polarised, light settings) on 4 vCPUs (AMD EPYC), summing to 2.2 min.", "Our DFT code, r²SCAN single point, 2 runs (12 atoms, spin-polarised, light settings): 16 s (256 k-points) and 21 s (192 k-points) on 16 vCPUs (AMD EPYC).", "Our DFT code, r²SCAN relaxation (6 atoms, 486 k-points, 6 steps): 21 s on 4 vCPUs (AMD EPYC).", "Our DFT code, r²SCAN single point with band energies (6 atoms, 486 k-points, bands at 174 k-points): 25 s on 4 vCPUs (AMD EPYC).", "Our DFT code, r²SCAN single point with density of states (6 atoms, 245 k-points, 1,960-point k-mesh for the density of states): 17 s on 4 vCPUs (AMD EPYC).", "Our DFT code, r²SCAN+SOC single point with density of states (6 atoms, 245 k-points, 1,960-point k-mesh for the density of states): 18 s on 16 vCPUs (AMD EPYC).", "Together these used 28 vCPU-minutes."]}}